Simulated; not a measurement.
{"formula": "ZnTeO4", "space_group": "Pnc2", "property": "electric field gradients and quadrupole couplings", "method": {"name": "r²SCAN", "program": "dft", "known_error": "In our tests on 74 crystals, 83 quadrupole couplings of various elements lay typically 10% from the measured ones, and within 25% four times in five, though small ones can be far off."}, "notes": ["The gradients are for atoms at rest. Vzz is the tensor's principal value of largest size. A coupling is the size of eQVzz/h, for the isotope's tabulated quadrupole moment Q (Stone, IAEA, INDC(NDS)-0833, 2021). A site's number counts its element's sites in the structure's order.", "Spin–orbit coupling is left out, which can move the gradients at and beside Te. In our tests it moved some heavy elements' by next to nothing, and Bi's in Bi₂Se₃ by over half.", "The remaining notes are on the crystal's structure and ground state.", "The gap of an oxide of Zn, Cd, In or tetravalent Sn in r²SCAN is often half the real one."], "caution": "Some of these results are doubtful; see the notes after them.", "structure": {"cell": {"a": 5.148, "b": 4.609, "c": 5.583}, "sites": [["Zn", "2a", 0, 0, 0], ["Te", "2b", 0.5, 0, 0.324], ["O", "4c", 0.1933, 0.2094, 0.2903], ["O", "4c", 0.3411, 0.7439, 0.5619]], "relaxed_in": "r²SCAN", "starting_structure": "a calculated one from the Alexandria database"}, "values": {"sites": {"Zn": {"Vzz_1e21_V_per_m2": -3.55, "asymmetry": 0.26, "Vzz_axis": "at 37° to its shortest bond (to O)", "isotope": "67Zn", "quadrupole_coupling_size_MHz": 10.5, "highest_NQR_line_MHz": 3.1}, "Te": {"Vzz_1e21_V_per_m2": -25.8, "asymmetry": 0.07}, "O1": {"Vzz_1e21_V_per_m2": 15.6, "asymmetry": 0.47, "isotope": "17O", "quadrupole_coupling_size_MHz": 9.67, "highest_NQR_line_MHz": 2.79}, "O2": {"Vzz_1e21_V_per_m2": 12.8, "asymmetry": 0.85, "isotope": "17O", "quadrupole_coupling_size_MHz": 7.93, "highest_NQR_line_MHz": 2.15}}}, "ground_state": {"method": "r²SCAN", "program": "dft", "energy_above_hull_meV_per_atom": 23, "magnetic_order": "none"}, "notes_on_the_results": {"notes": ["Where the asymmetry is near 1, Vzz's sign and axis say little.", "The remaining notes are on the crystal's structure and ground state.", "The crystal lies 23 meV per atom above another structure of this formula, one built by analogy with a form of CuTeO₄, in space group Pbcn."]}, "run_times": {"this_property": ["r²SCAN single point with electric field gradients (12 atoms, 300 k-points): 18 s on 4 vCPUs (AMD EPYC)."]}}